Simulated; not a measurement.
{"formula": "V3Mo2Al", "space_group": "P4/mmm", "property": "Bader charges", "method": {"name": "r²SCAN, with Bader's analysis of the density", "program": "our DFT code", "known_error": "In our tests on over 100 crystals, our DFT code's and VASP's mean charges of an element differed by 0.01 e in the median, and by about 0.3 e at most, in perchlorates, where our DFT code's match a calculation with all the electrons."}, "notes": ["Sites are numbered by element in the order of the structure's list, and are given only where an element's atoms differ by 0.05 e or more.", "A Bader charge is not an oxidation state: in a salt it's usually smaller, and in an alloy it also counts how the atoms share the space.", "Our own script averages the atoms' charges, and gives any maximum of the density on a bond between two like atoms of a non-metal or metalloid to those atoms.", "Electrons between the atoms, as in an electride, count as an atom's unless the density has a maximum there.", "The remaining notes are on the crystal's structure and ground state.", "r²SCAN can give a metal moments that are too large, or that the real one lacks, and can choose the wrong order."], "structure": {"cell": {"a": 3.114, "c": 8.956}, "sites": [["V", "1a", 0, 0, 0], ["V", "2g", 0, 0, 0.3263], ["Mo", "2h", 0.5, 0.5, 0.1716], ["Al", "1d", 0.5, 0.5, 0.5]], "relaxed_in": "r²SCAN", "starting_structure": "a calculated one from the Alexandria database"}, "values": {"mean_charges_e": {"V": 0.54, "Mo": -0.76, "Al": -0.1}, "charges_of_unlike_sites_e": {"V1": 0.7, "V2": 0.46}, "mean_basin_volumes_Å3": {"V": 11.8, "Mo": 18.4, "Al": 14.8}}, "ground_state": {"method": "r²SCAN", "program": "our DFT code", "energy_above_hull_meV_per_atom": 43, "magnetic_order": "antiferromagnetic"}, "run_times": {"this_property": ["Our DFT code, r²SCAN single point with Bader charges (6 atoms, 968 k-points, spin-polarised): 79 s on 4 vCPUs (AMD EPYC)."]}}